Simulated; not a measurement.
{"formula": "Hg3Te2Br2", "space_group": "I2_13", "property": "relaxed structure and formation energy", "method": {"name": "r²SCAN+rVV10", "program": "dft", "known_error": "On compounds with a large volume per atom in our tests, it missed measured formation enthalpies by 0.06 eV per atom and volumes by 1.7% on average. Its competing phases and elements may have used any of our builds. Put on one zero, their energies agreed within 0.13 meV per atom in nine of ten, but about one magnetic run in fifty ended in another state."}, "notes": ["A learned potential took the relaxation's first steps, and DFT finished it. No distortion of lower symmetry was looked for, except any that an order of spins or orbitals brings, so the crystal may be unstable against one.", "The values with spin–orbit coupling rest on a further run, with no atom moved. All the others leave it out.", "The hull is built from a list of measured and predicted phases of these elements, in the same method. Most of those were relaxed by a learned potential and then loosely by DFT, which in a few left the potential's cell as it was.", "The gap in r²SCAN+rVV10 is typically 20 to 30% too narrow, by our tests."], "structure": {"cell": {"a": 9.574}, "sites": [["Hg", "12b", 0.3084, 0, 0.25], ["Te", "8a", 0.2794, 0.2794, 0.2794], ["Br", "8a", 0.0199, 0.0199, 0.0199]], "relaxed_in": "r²SCAN+rVV10", "before_relaxation": {"source": "a measured one from the Crystallography Open Database", "space_group": "I2_13", "cell": {"a": 9.54}, "sites": [["Hg", "12b", 0.304, 0, 0.25], ["Te", "8a", 0.274, 0.274, 0.274], ["Br", "8a", 0.02, 0.02, 0.02]]}}, "values": {"formation_energy_eV_per_atom": -0.409, "energy_above_hull_meV_per_atom": 0, "cohesive_energy_eV_per_atom": 1.87, "band_gap_eV": 1.93, "gap_is_direct": false, "least_direct_gap_eV": 2.03, "density_g_per_cm3": 7.7, "volume_Å3_per_atom": 31.34, "magnetic_order": "none", "formation_energy_with_spin_orbit_eV_per_atom": -0.407, "band_gap_with_spin_orbit_eV": 1.86, "least_direct_gap_with_spin_orbit_eV": 1.92, "dimensions_of_bonding": 3, "is_polar": false, "nearest_neighbours_Å": {"Hg–Te": 2.7, "Hg–Br": 3.07}, "neighbours": {"Hg": "2 Te at 2.70 Å (168° apart) and 4 Br (2 at 3.07 and 2 at 3.54 Å)", "Te": "3 Hg at 2.70 Å", "Br": "6 Hg (3 at 3.07 and 3 at 3.54 Å)"}, "shortest_distances_of_other_pairs_Å": {"Hg–Hg": 3.84}, "lowest_mixture_of_other_formulas": [{"formula": "Hg3TeBr4", "space_group": "Pbca", "share_of_atoms": 0.571, "formation_energy_eV_per_atom": -0.497, "structure_is_from": "the Materials Project"}, {"formula": "HgTe", "space_group": "F-43m", "share_of_atoms": 0.429, "formation_energy_eV_per_atom": -0.161, "structure_is_from": "the Materials Project"}], "energy_above_that_mixture_meV_per_atom": -57}, "measured": ["Measured at an unlisted temperature: a = 9.540 Å (Naturwissenschaften 49, 464, 1962; COD 1538507). The relaxed volume is 1.1% larger. In the measured cell, the relaxed fractional coordinates put every atom within 0.09 Å of its measured place.", "The measured pressure of the first change of structure is 17.5 GPa, to a polar rhombohedral R3 structure, at room temperature, by x-ray diffraction, on a single crystal (Cai et al., Nature Communications, 2021).", "Measured: band gap 2.5 eV.", "Measured: band gap 2.7 eV (cubic).", "Measured: density 7.59 g/cm³ (cubic, calculated from X-ray cell).", "Measured: volume 31.01 Å³/atom (diffraction)."], "notes_on_the_results": {"notes": ["Through its 2 Te and 4 Br, Hg shares faces with 4 Hg, edges with 2 Hg, and corners with 8 Hg (Hg–Br–Hg 116 to 136°).", "The formation energy is relative to solid Hg, trigonal Te and solid Br₂.", "Another structure of this formula, one built by analogy with a form of Hg₃Te₂I₂, in space group C2/c, lies 6 meV per atom above the crystal.", "The relaxed crystal is itself among the listed phases, one from the Materials Project, and the Materials Project or the COD lists a sample in its space group.", "No moments survive from a start with parallel spins.", "The band gap is indirect, from a point near k = (0.5, 0.37, 0) to Γ. The least direct gap lies at a point near k = (0.18, 0, 0). Here k is in the reciprocal axes of the conventional cell."]}, "run_times": {"relaxation_and_ground_state": ["r²SCAN+rVV10 single point, 2 runs (14 atoms, 3×3×3 k-mesh): 13 s and 19 s (spin-polarised) on 4 vCPUs (Intel Xeon).", "r²SCAN+rVV10 relaxation, 2 runs (14 atoms): 28 s (3×3×3 k-mesh, 7 steps) and 29 s (5×5×5 k-mesh, 2 steps) on 4 vCPUs (Intel Xeon).", "r²SCAN+rVV10 single point with band energies, 4 runs (14 atoms, 3×3×3 k-mesh): from 23 s (bands at 25 k-points) to 45 s (bands at 38 k-points) on 4 vCPUs, summing to 2.1 min.", "r²SCAN+rVV10+SOC single point with band energies (14 atoms, 3×3×3 k-mesh, bands at 11 k-points): 59 s on 4 vCPUs (AMD EPYC 9R45).", "Together these used 18 vCPU-minutes."]}}